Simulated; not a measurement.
{"formula": "Zr2AuSb3", "space_group": "P-4m2", "property": "relaxed structure and formation energy", "method": {"name": "r²SCAN", "program": "dft", "known_error": "On compounds other than oxides and halides in our tests, it missed measured formation enthalpies by 0.06 eV per atom and volumes by 1.6% on average. Its competing phases and elements may have used any of our builds. Put on one zero, their energies agreed within 0.13 meV per atom in nine of ten, but about one magnetic run in fifty ended in another state."}, "notes": ["A learned potential took the relaxation's first steps, and DFT finished it. No distortion of lower symmetry was looked for, except any that an order of spins or orbitals brings, so the crystal may be unstable against one.", "The values with spin–orbit coupling rest on a further run, with no atom moved. All the others leave it out.", "The hull is built from a list of measured and predicted phases of these elements, in the same method. Most of those were relaxed by a learned potential and then loosely by DFT, which in a few left the potential's cell as it was.", "In our tests the cohesive energies of 22 transition metals missed by 0.4 eV per atom on average, and a compound carries its elements' errors in proportion.", "The states at the Fermi level are averaged over about 0.1 eV.", "A label such as Sb1 counts that element's sites, in the structure's order.", "The formation energy is relative to ω-Zr (lower in r²SCAN than its usual form), fcc Au and rhombohedral Sb.", "Our list of phases has no other structure of this formula, so none was compared."], "structure": {"cell": {"a": 4.005, "c": 8.648}, "sites": [["Zr", "2g", 0, 0.5, 0.2679], ["Au", "1a", 0, 0, 0], ["Sb", "1b", 0.5, 0.5, 0], ["Sb", "2g", 0, 0.5, 0.6236]], "relaxed_in": "r²SCAN", "before_relaxation": {"source": "a calculated one, made by putting other elements into a structure from the Materials Project or the Crystallography Open Database and relaxing it with the learned potential PET-OMat", "space_group": "P-4m2", "cell": {"a": 3.998, "c": 8.726}, "sites": [["Zr", "2g", 0, 0.5, 0.2658], ["Au", "1a", 0, 0, 0], ["Sb", "1b", 0.5, 0.5, 0], ["Sb", "2g", 0, 0.5, 0.6182]]}}, "values": {"formation_energy_eV_per_atom": -0.617, "energy_above_hull_meV_per_atom": 21, "cohesive_energy_eV_per_atom": 4.36, "band_gap_eV": 0.0, "states_at_fermi_level_per_eV_per_atom": 0.49, "unenhanced_sommerfeld_coefficient_mJ_per_K2_per_mol_of_atoms": 1.15, "density_g_per_cm3": 8.91, "volume_Å3_per_atom": 23.12, "magnetic_order": "none", "formation_energy_with_spin_orbit_eV_per_atom": -0.619, "band_gap_with_spin_orbit_eV": 0.0, "states_at_fermi_level_with_spin_orbit_per_eV_per_atom": 0.52, "dimensions_of_bonding": 3, "is_polar": false, "nearest_neighbours_Å": {"Au–Sb": 2.83, "Zr–Sb": 2.98}, "neighbours": {"Zr": "7 Sb (4 at 2.98, 2 at 3.06 and 1 at 3.08 Å) and 2 Au at 3.06 Å", "Au": "4 Sb at 2.83 Å and 4 Zr at 3.06 Å", "Sb1": "4 Au at 2.83 Å and 4 Zr at 3.06 Å", "Sb2": "5 Zr (4 at 2.98 and 1 at 3.08 Å) [square pyramid]"}, "shortest_distances_of_other_pairs_Å": {"Sb–Sb": 3.55}, "lowest_mixture_of_other_formulas": [{"formula": "Zr5Sb9", "space_group": "P4/n", "share_of_atoms": 0.778, "formation_energy_eV_per_atom": -0.663, "structure_is_by_analogy": true}, {"formula": "ZrAu3", "space_group": "Pmmn", "share_of_atoms": 0.222, "formation_energy_eV_per_atom": -0.548, "structure_is_from": "the Materials Project"}], "energy_above_that_mixture_meV_per_atom": 21}, "notes_on_the_results": {"notes": ["No lower state came from starting with parallel or opposed spins."]}, "run_times": {"relaxation_and_ground_state": ["r²SCAN single point (6 atoms, 64 k-points, spin-polarised): 13 s on 4 vCPUs (AMD EPYC).", "r²SCAN relaxation (6 atoms, 294 k-points, 5 steps): 21 s on 4 vCPUs (AMD EPYC).", "r²SCAN relaxation (6 atoms, 576 k-points, 4 steps): 12 s on 16 vCPUs (AMD EPYC).", "r²SCAN single point, 10 runs: from 9 s (6 atoms, 216 k-points, light settings) to 46 s (12 atoms, 108 k-points, spin-polarised, light settings) on 4 vCPUs (AMD EPYC), summing to 4.0 min.", "r²SCAN single point (12 atoms, 108 k-points, spin-polarised, light settings): 16 s on 16 vCPUs (AMD EPYC).", "r²SCAN single point with band energies (6 atoms, 294 k-points, bands at 160 k-points): 21 s on 4 vCPUs (AMD EPYC).", "r²SCAN single point with density of states (6 atoms, 128 k-points, 1,024-point k-mesh for the density of states): 15 s on 4 vCPUs (AMD EPYC).", "r²SCAN+SOC single point with density of states (6 atoms, 128 k-points, 1,024-point k-mesh for the density of states): 17 s on 16 vCPUs (AMD EPYC).", "Together these used 33 vCPU-minutes."]}}